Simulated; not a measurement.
{"formula": "Sr2PtCuIn4", "space_group": "Amm2", "property": "electric field gradients and quadrupole couplings", "method": {"name": "r²SCAN", "program": "dft", "known_error": "These runs use's own PAW data, which differ from the ground state's."}, "notes": ["The gradients are for atoms at rest. Vzz is the tensor's principal value of largest size. A coupling is the size of eQVzz/h, for the isotope's tabulated quadrupole moment Q (Stone, IAEA, INDC(NDS)-0833, 2021). A site's number counts its element's sites in the structure's order.", "Spin–orbit coupling is left out, which can move the gradients at and beside Pt and In. In our tests it moved some heavy elements' by next to nothing, and Bi's in Bi₂Se₃ by over half.", "We haven't compared a gradient at Pt with measurement, so the known error doesn't cover it."], "caution": "Some of these results are doubtful; see the notes after them.", "structure": {"cell": {"a": 7.79, "b": 4.455, "c": 11.32}, "sites": [["Sr", "2a", 0, 0, 0], ["Sr", "2b", 0.5, 0, 0.1154], ["Pt", "2a", 0, 0, 0.2787], ["Cu", "2b", 0.5, 0, 0.8345], ["In", "4c", 0.1991, 0, 0.7148], ["In", "4c", 0.3079, 0, 0.4043]], "relaxed_in": "r²SCAN", "starting_structure": "a calculated one from the Open Quantum Materials Database"}, "values": {"sites": {"Sr1": {"Vzz_1e21_V_per_m2": -6.02, "asymmetry": 0.95, "isotope": "87Sr", "quadrupole_coupling_size_MHz": 44.4, "highest_NQR_line_MHz": 6.83}, "Sr2": {"Vzz_1e21_V_per_m2": 4.85, "asymmetry": 0.4, "isotope": "87Sr", "quadrupole_coupling_size_MHz": 35.8, "highest_NQR_line_MHz": 5.89}, "Pt": {"Vzz_1e21_V_per_m2": 11.3, "asymmetry": 0.72, "Vzz_axis": "along c"}, "Cu": {"Vzz_1e21_V_per_m2": -1.13, "asymmetry": 0.36, "isotope": "63Cu", "quadrupole_coupling_size_MHz": 6.01, "highest_NQR_line_MHz": 3.07}, "In1": {"Vzz_1e21_V_per_m2": 10.9, "asymmetry": 0.34, "isotope": "115In", "quadrupole_coupling_size_MHz": 203, "highest_NQR_line_MHz": 33.6}, "In2": {"Vzz_1e21_V_per_m2": 8.06, "asymmetry": 0.59, "isotope": "115In", "quadrupole_coupling_size_MHz": 150, "highest_NQR_line_MHz": 24.3}}}, "ground_state": {"method": "r²SCAN", "program": "dft", "energy_above_hull_meV_per_atom": 44, "magnetic_order": "none"}, "notes_on_the_results": {"notes": ["By Löwdin's projections in the DFT code, Pt's d orbitals hold 9.11 electrons, and dxy + dx²−y² − (dxz + dyz)/2 − dz² is −0.06, with z along the axis of Vzz. These counts move charge from anions to cations, so they compare only between sites with like neighbours, and to about 0.03 electron. A positive imbalance makes Vzz more positive, but uneven p orbitals, which aren't counted, often outweigh it.", "The gradient at Pt is what is left of large parts that cancel.", "At Sr1, Sr2, Cu, In1 and In2, a coarser mesh of k-points may change the gradient by up to a quarter, or by 0.04 × 10²¹ V/m² where it is small.", "Where the asymmetry is near 1, Vzz's sign and axis say little."]}, "run_times": {"this_property": ["r²SCAN single point with electric field gradients (8 atoms, 2,160 k-points): 2.6 min on 4 vCPUs (Intel Xeon).", "r²SCAN single point with electric field gradients on a coarser k-mesh as a check (8 atoms, 960 k-points): 1.8 min on 4 vCPUs (Intel Xeon).", "r²SCAN single point (8 atoms, 540 k-points): 52 s on 4 vCPUs (AMD EPYC).", "Together these used 21 vCPU-minutes."]}}